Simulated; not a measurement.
{"series": "XPS shifts: oxygen vacancies in amorphous In–Ga–Zn oxide (In:Ga:Zn = 3:1:1)", "what_changes": "the site", "about": "These values are gathered from the members' own records, and the series may have further members that aren't given here. A pair of members is compared in the methods that have both. The methods disagree on it if two put it in opposite orders, each by more than any stated margin, and it's otherwise too close to tell if one is within that margin. Signs are counted likewise. A percentage is null where the mean size is within the margin. Agreement between methods doesn't show that they're right.", "quantities": [{"quantity": "the change from the perfect film in the mean initial-state shift of the O within 4 Å of the defect at charge 0, in eV", "methods_and_checks": ["Plane-wave PAW DFT in VASP 6.6.1, with the potentials In_d, Ga_d_GW, Zn, O and H, at 450 eV, in a periodic amorphous cell of about 72 metal atoms, made self-consistent at the one k-point (¼, ¼, ¼). Each run begins with a rough one in PBEsol, which in a charged cell gives a BRMIX warning, as it starts from neutral atoms. Every run is a single point at a structure that r²SCAN relaxed in our DFT code, in a cell that a learned potential had quenched. A defect's structure is a minimum from a search about one site. It needn't be the lowest there, nor its charge the stable one. The cell has one defect for about 100 O, and a uniform background cancels any charge. Its O are matched to the perfect film's by the least movement, which also names any vacant site, and a distance from the defect is from the nearest of that site and its H. r²SCAN and LAK are meta-GGAs, and HSE06 is a screened hybrid. A shift is a core electron's binding energy, as XPS sees it, less its element's mean in the perfect cell. An initial-state shift has no hole, and is that of the depth of r²SCAN's 1s level, for the metals too. A shift with the hole comes from the cost in total energy of taking an electron from one atom's O 1s, In 3d, Ga 2p or Zn 2p shell and out of the cell, while the valence electrons relax, without spin, and the atoms and the other core electrons are held. That cost less the 1s level's depth is set against its mean over eight O, or two atoms of that metal, drawn at random from the perfect cell, and the difference is added to the initial-state shift. A defect's cell is aligned with the perfect one on the levels of the half of the atoms that lie furthest from the defect. The atoms described are any hydroxyl's O, the nearest metal to any H on metal and, where electrons are trapped, the nearby metal or pair of metals whose spheres gain most s electrons in r²SCAN. Beside an H, those must also match the metals that hold the electrons in our DFT code. If that leaves no O or no metal, the most changed one is added, which is that within 4 Å whose 1s level the defect moves most, up or down. In, Ga and Zn count as bonded to O within 2.65, 2.35 and 2.5 Å, and to H within 2.45, 2.2 and 2.25, and H to O within 1.3. An initial-state shift can have the wrong sign beside a defect: in our first 450 or so defects, r²SCAN's hole added 0.4 to 1.0 eV at a hydroxyl, and took 0.3 to 1.0 eV from a metal with trapped electrons, 0.2 ± 0.1 from a hydride's metal and 0.1 ± 0.2 from an O beside a vacancy. Beside a charged defect that was alone, with no free carriers, the shifts would be roughly 0.2 eV higher for each positive charge and lower for each negative one, which can be 100% of them, and that isn't added. The few drawn atoms leave the zero of the shifts with a hole unsure by about 0.04 eV, or 8% of a shift of 0.5 eV. In five defects' cells, a cutoff of 600 eV or four k-points moved r²SCAN's shifts by at most 0.01 eV, or 2% of their mean size. Between gases, such shifts were within about 5% of those of PySCF with all electrons, though each metal had only two or three gases. No larger cell was tried, and no second code has repeated a film. Against hydroxyls' measured O 1s shifts in eight crystalline hydroxides and oxyhydroxides, r²SCAN's were 14% (0.16 eV) off on average, mostly too small, which passes our bar of 25%. LAK's and HSE06's were 12% off. In amorphous InGaZnO₄, ZnGa₂O₄ and ZnAl₂O₄, seven separations of O 1s from a metal's line, less the same in that metal's own oxide, were 92% (0.23 eV) off in r²SCAN, which misses that bar, though the sources themselves scatter by 0.1 to 0.3 eV. The shifts of metal–metal bonds in GaSe and InSe had the right sign and were 33% too small, but are too few for a test. No shift at a vacancy or a hydride was checked."], "members": [{"member": "cell 1, site 112", "note": "Its form is shallow in r²SCAN, and may ionise in a larger cell.", "r²SCAN": -0.02}, {"member": "cell 1, site 124", "r²SCAN": -0.06}, {"member": "cell 1, site 127", "note": "Its form lies over another that a wider search found at its site.", "r²SCAN": 0.0}, {"member": "cell 1, site 127, from a later search", "r²SCAN": 0.08}, {"member": "cell 1, site 95", "note": "Its form is shallow in r²SCAN, and may ionise in a larger cell. Its form leaves a lasting rearrangement of the film.", "r²SCAN": -0.05}, {"member": "cell 2, site 106", "r²SCAN": 0.09}, {"member": "cell 2, site 159", "r²SCAN": 0.03}, {"member": "cell 2, site 160", "r²SCAN": 0.07}, {"member": "cell 2, site 72", "note": "Its form is shallow in r²SCAN, and may ionise in a larger cell.", "r²SCAN": 0.09}, {"member": "cell 3, site 118"}, {"member": "cell 3, site 136", "r²SCAN": -0.04}, {"member": "cell 3, site 154", "r²SCAN": 0.1}, {"member": "cell 3, site 71", "r²SCAN": 0.1}, {"member": "cell 4, site 114", "note": "Its form leaves a lasting rearrangement of the film.", "r²SCAN": 0.08}, {"member": "cell 4, site 144", "r²SCAN": -0.05}, {"member": "cell 4, site 160", "note": "Its form is shallow in r²SCAN, and may ionise in a larger cell.", "r²SCAN": 0.24}, {"member": "cell 4, site 93", "r²SCAN": 0.05}, {"member": "cell 5, site 107", "note": "Its form is shallow in r²SCAN, and may ionise in a larger cell.", "r²SCAN": 0.0}, {"member": "cell 5, site 117", "r²SCAN": 0.07}, {"member": "cell 5, site 99", "r²SCAN": 0.31}, {"member": "cell 6, site 152", "r²SCAN": 0.04}, {"member": "cell 6, site 158", "r²SCAN": 0.02}, {"member": "cell 6, site 84", "r²SCAN": 0.07}, {"member": "cell 7, site 113", "note": "Its form leaves a lasting rearrangement of the film.", "r²SCAN": 0.14}, {"member": "cell 7, site 115", "note": "Its form is shallow in r²SCAN, and may ionise in a larger cell.", "r²SCAN": -0.05}, {"member": "cell 7, site 124", "note": "Its form leaves a lasting rearrangement of the film."}, {"member": "cell 7, site 151", "note": "Its form is shallow in r²SCAN, and may ionise in a larger cell.", "r²SCAN": 0.07}, {"member": "cell 8, site 108", "note": "Its form is shallow in r²SCAN, and may ionise in a larger cell.", "r²SCAN": 0.05}, {"member": "cell 8, site 110", "r²SCAN": 0.04}, {"member": "cell 8, site 123", "note": "Its form leaves a lasting rearrangement of the film. Its form relaxes to another structure in HSE06.", "r²SCAN": -0.04}, {"member": "cell 8, site 148", "note": "Its form is shallow in r²SCAN, and may ionise in a larger cell.", "r²SCAN": 0.08}]}, {"quantity": "the change from the perfect film in the number of the cell's O with an initial-state shift of over +0.8 eV at charge 0", "methods_and_checks": ["Plane-wave PAW DFT in VASP 6.6.1, with the potentials In_d, Ga_d_GW, Zn, O and H, at 450 eV, in a periodic amorphous cell of about 72 metal atoms, made self-consistent at the one k-point (¼, ¼, ¼). Each run begins with a rough one in PBEsol, which in a charged cell gives a BRMIX warning, as it starts from neutral atoms. Every run is a single point at a structure that r²SCAN relaxed in our DFT code, in a cell that a learned potential had quenched. A defect's structure is a minimum from a search about one site. It needn't be the lowest there, nor its charge the stable one. The cell has one defect for about 100 O, and a uniform background cancels any charge. Its O are matched to the perfect film's by the least movement, which also names any vacant site, and a distance from the defect is from the nearest of that site and its H. r²SCAN and LAK are meta-GGAs, and HSE06 is a screened hybrid. A shift is a core electron's binding energy, as XPS sees it, less its element's mean in the perfect cell. An initial-state shift has no hole, and is that of the depth of r²SCAN's 1s level, for the metals too. A shift with the hole comes from the cost in total energy of taking an electron from one atom's O 1s, In 3d, Ga 2p or Zn 2p shell and out of the cell, while the valence electrons relax, without spin, and the atoms and the other core electrons are held. That cost less the 1s level's depth is set against its mean over eight O, or two atoms of that metal, drawn at random from the perfect cell, and the difference is added to the initial-state shift. A defect's cell is aligned with the perfect one on the levels of the half of the atoms that lie furthest from the defect. The atoms described are any hydroxyl's O, the nearest metal to any H on metal and, where electrons are trapped, the nearby metal or pair of metals whose spheres gain most s electrons in r²SCAN. Beside an H, those must also match the metals that hold the electrons in our DFT code. If that leaves no O or no metal, the most changed one is added, which is that within 4 Å whose 1s level the defect moves most, up or down. In, Ga and Zn count as bonded to O within 2.65, 2.35 and 2.5 Å, and to H within 2.45, 2.2 and 2.25, and H to O within 1.3. An initial-state shift can have the wrong sign beside a defect: in our first 450 or so defects, r²SCAN's hole added 0.4 to 1.0 eV at a hydroxyl, and took 0.3 to 1.0 eV from a metal with trapped electrons, 0.2 ± 0.1 from a hydride's metal and 0.1 ± 0.2 from an O beside a vacancy. Beside a charged defect that was alone, with no free carriers, the shifts would be roughly 0.2 eV higher for each positive charge and lower for each negative one, which can be 100% of them, and that isn't added. The few drawn atoms leave the zero of the shifts with a hole unsure by about 0.04 eV, or 8% of a shift of 0.5 eV. In five defects' cells, a cutoff of 600 eV or four k-points moved r²SCAN's shifts by at most 0.01 eV, or 2% of their mean size. Between gases, such shifts were within about 5% of those of PySCF with all electrons, though each metal had only two or three gases. No larger cell was tried, and no second code has repeated a film. Against hydroxyls' measured O 1s shifts in eight crystalline hydroxides and oxyhydroxides, r²SCAN's were 14% (0.16 eV) off on average, mostly too small, which passes our bar of 25%. LAK's and HSE06's were 12% off. In amorphous InGaZnO₄, ZnGa₂O₄ and ZnAl₂O₄, seven separations of O 1s from a metal's line, less the same in that metal's own oxide, were 92% (0.23 eV) off in r²SCAN, which misses that bar, though the sources themselves scatter by 0.1 to 0.3 eV. The shifts of metal–metal bonds in GaSe and InSe had the right sign and were 33% too small, but are too few for a test. No shift at a vacancy or a hydride was checked."], "members": [{"member": "cell 1, site 112", "note": "Its form is shallow in r²SCAN, and may ionise in a larger cell.", "r²SCAN": -2.0}, {"member": "cell 1, site 124", "r²SCAN": 0.0}, {"member": "cell 1, site 127", "note": "Its form lies over another that a wider search found at its site.", "r²SCAN": -2.0}, {"member": "cell 1, site 127, from a later search", "r²SCAN": 0.0}, {"member": "cell 1, site 95", "note": "Its form is shallow in r²SCAN, and may ionise in a larger cell. Its form leaves a lasting rearrangement of the film.", "r²SCAN": -2.0}, {"member": "cell 2, site 106", "r²SCAN": 0.0}, {"member": "cell 2, site 159", "r²SCAN": 0.0}, {"member": "cell 2, site 160", "r²SCAN": 0.0}, {"member": "cell 2, site 72", "note": "Its form is shallow in r²SCAN, and may ionise in a larger cell.", "r²SCAN": 1.0}, {"member": "cell 3, site 118", "r²SCAN": 2.0}, {"member": "cell 3, site 136", "r²SCAN": -2.0}, {"member": "cell 3, site 154", "r²SCAN": 0.0}, {"member": "cell 3, site 71", "r²SCAN": 0.0}, {"member": "cell 4, site 114", "note": "Its form leaves a lasting rearrangement of the film.", "r²SCAN": 1.0}, {"member": "cell 4, site 144", "r²SCAN": -1.0}, {"member": "cell 4, site 160", "note": "Its form is shallow in r²SCAN, and may ionise in a larger cell.", "r²SCAN": -1.0}, {"member": "cell 4, site 93", "r²SCAN": 1.0}, {"member": "cell 5, site 107", "note": "Its form is shallow in r²SCAN, and may ionise in a larger cell.", "r²SCAN": 0.0}, {"member": "cell 5, site 117", "r²SCAN": 0.0}, {"member": "cell 5, site 99", "r²SCAN": 0.0}, {"member": "cell 6, site 152", "r²SCAN": 0.0}, {"member": "cell 6, site 158", "r²SCAN": 0.0}, {"member": "cell 6, site 84", "r²SCAN": 2.0}, {"member": "cell 7, site 113", "note": "Its form leaves a lasting rearrangement of the film.", "r²SCAN": 2.0}, {"member": "cell 7, site 115", "note": "Its form is shallow in r²SCAN, and may ionise in a larger cell.", "r²SCAN": 0.0}, {"member": "cell 7, site 124", "note": "Its form leaves a lasting rearrangement of the film.", "r²SCAN": 0.0}, {"member": "cell 7, site 151", "note": "Its form is shallow in r²SCAN, and may ionise in a larger cell.", "r²SCAN": 0.0}, {"member": "cell 8, site 108", "note": "Its form is shallow in r²SCAN, and may ionise in a larger cell.", "r²SCAN": 0.0}, {"member": "cell 8, site 110", "r²SCAN": 0.0}, {"member": "cell 8, site 123", "note": "Its form leaves a lasting rearrangement of the film. Its form relaxes to another structure in HSE06.", "r²SCAN": 0.0}, {"member": "cell 8, site 148", "note": "Its form is shallow in r²SCAN, and may ionise in a larger cell.", "r²SCAN": 0.0}]}, {"quantity": "the change from the perfect film in the mean initial-state shift of the O within 4 Å of the defect at charge +2, in eV", "methods_and_checks": ["Plane-wave PAW DFT in VASP 6.6.1, with the potentials In_d, Ga_d_GW, Zn, O and H, at 450 eV, in a periodic amorphous cell of about 72 metal atoms, made self-consistent at the one k-point (¼, ¼, ¼). Each run begins with a rough one in PBEsol, which in a charged cell gives a BRMIX warning, as it starts from neutral atoms. Every run is a single point at a structure that r²SCAN relaxed in our DFT code, in a cell that a learned potential had quenched. A defect's structure is a minimum from a search about one site. It needn't be the lowest there, nor its charge the stable one. The cell has one defect for about 100 O, and a uniform background cancels any charge. Its O are matched to the perfect film's by the least movement, which also names any vacant site, and a distance from the defect is from the nearest of that site and its H. r²SCAN and LAK are meta-GGAs, and HSE06 is a screened hybrid. A shift is a core electron's binding energy, as XPS sees it, less its element's mean in the perfect cell. An initial-state shift has no hole, and is that of the depth of r²SCAN's 1s level, for the metals too. A shift with the hole comes from the cost in total energy of taking an electron from one atom's O 1s, In 3d, Ga 2p or Zn 2p shell and out of the cell, while the valence electrons relax, without spin, and the atoms and the other core electrons are held. That cost less the 1s level's depth is set against its mean over eight O, or two atoms of that metal, drawn at random from the perfect cell, and the difference is added to the initial-state shift. A defect's cell is aligned with the perfect one on the levels of the half of the atoms that lie furthest from the defect. The atoms described are any hydroxyl's O, the nearest metal to any H on metal and, where electrons are trapped, the nearby metal or pair of metals whose spheres gain most s electrons in r²SCAN. Beside an H, those must also match the metals that hold the electrons in our DFT code. If that leaves no O or no metal, the most changed one is added, which is that within 4 Å whose 1s level the defect moves most, up or down. In, Ga and Zn count as bonded to O within 2.65, 2.35 and 2.5 Å, and to H within 2.45, 2.2 and 2.25, and H to O within 1.3. An initial-state shift can have the wrong sign beside a defect: in our first 450 or so defects, r²SCAN's hole added 0.4 to 1.0 eV at a hydroxyl, and took 0.3 to 1.0 eV from a metal with trapped electrons, 0.2 ± 0.1 from a hydride's metal and 0.1 ± 0.2 from an O beside a vacancy. Beside a charged defect that was alone, with no free carriers, the shifts would be roughly 0.2 eV higher for each positive charge and lower for each negative one, which can be 100% of them, and that isn't added. The few drawn atoms leave the zero of the shifts with a hole unsure by about 0.04 eV, or 8% of a shift of 0.5 eV. In five defects' cells, a cutoff of 600 eV or four k-points moved r²SCAN's shifts by at most 0.01 eV, or 2% of their mean size. Between gases, such shifts were within about 5% of those of PySCF with all electrons, though each metal had only two or three gases. No larger cell was tried, and no second code has repeated a film. Against hydroxyls' measured O 1s shifts in eight crystalline hydroxides and oxyhydroxides, r²SCAN's were 14% (0.16 eV) off on average, mostly too small, which passes our bar of 25%. LAK's and HSE06's were 12% off. In amorphous InGaZnO₄, ZnGa₂O₄ and ZnAl₂O₄, seven separations of O 1s from a metal's line, less the same in that metal's own oxide, were 92% (0.23 eV) off in r²SCAN, which misses that bar, though the sources themselves scatter by 0.1 to 0.3 eV. The shifts of metal–metal bonds in GaSe and InSe had the right sign and were 33% too small, but are too few for a test. No shift at a vacancy or a hydride was checked."], "members": [{"member": "cell 1, site 112", "note": "Its form leaves a lasting rearrangement of the film.", "r²SCAN": 0.19}, {"member": "cell 1, site 124", "note": "Its form leaves a lasting rearrangement of the film.", "r²SCAN": 0.28}, {"member": "cell 1, site 127", "r²SCAN": 0.17}, {"member": "cell 1, site 95", "note": "Its form leaves a lasting rearrangement of the film.", "r²SCAN": 0.19}, {"member": "cell 2, site 106", "r²SCAN": 0.22}, {"member": "cell 2, site 159", "r²SCAN": 0.2}, {"member": "cell 2, site 160", "note": "Its form leaves a lasting rearrangement of the film.", "r²SCAN": 0.21}, {"member": "cell 2, site 72", "r²SCAN": 0.24}, {"member": "cell 3, site 118", "r²SCAN": 0.13}, {"member": "cell 3, site 136"}, {"member": "cell 3, site 154", "r²SCAN": 0.42}, {"member": "cell 3, site 71", "note": "Its form leaves a lasting rearrangement of the film.", "r²SCAN": 0.13}, {"member": "cell 4, site 114", "note": "Its form leaves a lasting rearrangement of the film.", "r²SCAN": -0.02}, {"member": "cell 4, site 144", "r²SCAN": 0.15}, {"member": "cell 4, site 160", "note": "Its form relaxes to another structure in HSE06."}, {"member": "cell 4, site 93", "r²SCAN": 0.38}, {"member": "cell 5, site 107", "r²SCAN": 0.22}, {"member": "cell 5, site 117", "r²SCAN": 0.26}, {"member": "cell 5, site 126", "note": "Its form lies over another that a wider search found at its site.", "r²SCAN": 0.24}, {"member": "cell 5, site 99"}, {"member": "cell 6, site 152", "note": "Its form lies over another that a wider search found at its site."}, {"member": "cell 6, site 158"}, {"member": "cell 6, site 71", "r²SCAN": 0.2}, {"member": "cell 6, site 84", "r²SCAN": -0.01}, {"member": "cell 7, site 113", "note": "Its form leaves a lasting rearrangement of the film.", "r²SCAN": 0.37}, {"member": "cell 7, site 115", "note": "Its form lies over another that a wider search found at its site.", "r²SCAN": 0.08}, {"member": "cell 7, site 115, from a later search", "note": "Its form leaves a lasting rearrangement of the film.", "r²SCAN": 0.05}, {"member": "cell 7, site 124", "note": "Its form leaves a lasting rearrangement of the film.", "r²SCAN": 0.25}, {"member": "cell 7, site 151", "note": "Its form leaves a lasting rearrangement of the film. Its form lies over another that a wider search found at its site."}, {"member": "cell 8, site 108", "r²SCAN": 0.18}, {"member": "cell 8, site 110", "r²SCAN": 0.23}, {"member": "cell 8, site 123", "note": "Its form lies over another that a wider search found at its site.", "r²SCAN": 0.19}, {"member": "cell 8, site 123, from a later search", "r²SCAN": 0.15}, {"member": "cell 8, site 148", "r²SCAN": 0.27}]}, {"quantity": "the change from the perfect film in the number of the cell's O with an initial-state shift of over +0.8 eV at charge +2", "methods_and_checks": ["Plane-wave PAW DFT in VASP 6.6.1, with the potentials In_d, Ga_d_GW, Zn, O and H, at 450 eV, in a periodic amorphous cell of about 72 metal atoms, made self-consistent at the one k-point (¼, ¼, ¼). Each run begins with a rough one in PBEsol, which in a charged cell gives a BRMIX warning, as it starts from neutral atoms. Every run is a single point at a structure that r²SCAN relaxed in our DFT code, in a cell that a learned potential had quenched. A defect's structure is a minimum from a search about one site. It needn't be the lowest there, nor its charge the stable one. The cell has one defect for about 100 O, and a uniform background cancels any charge. Its O are matched to the perfect film's by the least movement, which also names any vacant site, and a distance from the defect is from the nearest of that site and its H. r²SCAN and LAK are meta-GGAs, and HSE06 is a screened hybrid. A shift is a core electron's binding energy, as XPS sees it, less its element's mean in the perfect cell. An initial-state shift has no hole, and is that of the depth of r²SCAN's 1s level, for the metals too. A shift with the hole comes from the cost in total energy of taking an electron from one atom's O 1s, In 3d, Ga 2p or Zn 2p shell and out of the cell, while the valence electrons relax, without spin, and the atoms and the other core electrons are held. That cost less the 1s level's depth is set against its mean over eight O, or two atoms of that metal, drawn at random from the perfect cell, and the difference is added to the initial-state shift. A defect's cell is aligned with the perfect one on the levels of the half of the atoms that lie furthest from the defect. The atoms described are any hydroxyl's O, the nearest metal to any H on metal and, where electrons are trapped, the nearby metal or pair of metals whose spheres gain most s electrons in r²SCAN. Beside an H, those must also match the metals that hold the electrons in our DFT code. If that leaves no O or no metal, the most changed one is added, which is that within 4 Å whose 1s level the defect moves most, up or down. In, Ga and Zn count as bonded to O within 2.65, 2.35 and 2.5 Å, and to H within 2.45, 2.2 and 2.25, and H to O within 1.3. An initial-state shift can have the wrong sign beside a defect: in our first 450 or so defects, r²SCAN's hole added 0.4 to 1.0 eV at a hydroxyl, and took 0.3 to 1.0 eV from a metal with trapped electrons, 0.2 ± 0.1 from a hydride's metal and 0.1 ± 0.2 from an O beside a vacancy. Beside a charged defect that was alone, with no free carriers, the shifts would be roughly 0.2 eV higher for each positive charge and lower for each negative one, which can be 100% of them, and that isn't added. The few drawn atoms leave the zero of the shifts with a hole unsure by about 0.04 eV, or 8% of a shift of 0.5 eV. In five defects' cells, a cutoff of 600 eV or four k-points moved r²SCAN's shifts by at most 0.01 eV, or 2% of their mean size. Between gases, such shifts were within about 5% of those of PySCF with all electrons, though each metal had only two or three gases. No larger cell was tried, and no second code has repeated a film. Against hydroxyls' measured O 1s shifts in eight crystalline hydroxides and oxyhydroxides, r²SCAN's were 14% (0.16 eV) off on average, mostly too small, which passes our bar of 25%. LAK's and HSE06's were 12% off. In amorphous InGaZnO₄, ZnGa₂O₄ and ZnAl₂O₄, seven separations of O 1s from a metal's line, less the same in that metal's own oxide, were 92% (0.23 eV) off in r²SCAN, which misses that bar, though the sources themselves scatter by 0.1 to 0.3 eV. The shifts of metal–metal bonds in GaSe and InSe had the right sign and were 33% too small, but are too few for a test. No shift at a vacancy or a hydride was checked."], "members": [{"member": "cell 1, site 112", "note": "Its form leaves a lasting rearrangement of the film.", "r²SCAN": 0.0}, {"member": "cell 1, site 124", "note": "Its form leaves a lasting rearrangement of the film.", "r²SCAN": 0.0}, {"member": "cell 1, site 127", "r²SCAN": 1.0}, {"member": "cell 1, site 95", "note": "Its form leaves a lasting rearrangement of the film.", "r²SCAN": -1.0}, {"member": "cell 2, site 106", "r²SCAN": 0.0}, {"member": "cell 2, site 159", "r²SCAN": 2.0}, {"member": "cell 2, site 160", "note": "Its form leaves a lasting rearrangement of the film.", "r²SCAN": 0.0}, {"member": "cell 2, site 72", "r²SCAN": 1.0}, {"member": "cell 3, site 118", "r²SCAN": 1.0}, {"member": "cell 3, site 136", "r²SCAN": -1.0}, {"member": "cell 3, site 154", "r²SCAN": 0.0}, {"member": "cell 3, site 71", "note": "Its form leaves a lasting rearrangement of the film.", "r²SCAN": 0.0}, {"member": "cell 4, site 114", "note": "Its form leaves a lasting rearrangement of the film.", "r²SCAN": 0.0}, {"member": "cell 4, site 144", "r²SCAN": 2.0}, {"member": "cell 4, site 160", "note": "Its form relaxes to another structure in HSE06.", "r²SCAN": 3.0}, {"member": "cell 4, site 93", "r²SCAN": 1.0}, {"member": "cell 5, site 107", "r²SCAN": 1.0}, {"member": "cell 5, site 117", "r²SCAN": 1.0}, {"member": "cell 5, site 126", "note": "Its form lies over another that a wider search found at its site.", "r²SCAN": 1.0}, {"member": "cell 5, site 99", "r²SCAN": 0.0}, {"member": "cell 6, site 152", "note": "Its form lies over another that a wider search found at its site.", "r²SCAN": 2.0}, {"member": "cell 6, site 158", "r²SCAN": 2.0}, {"member": "cell 6, site 71", "r²SCAN": 1.0}, {"member": "cell 6, site 84", "r²SCAN": 2.0}, {"member": "cell 7, site 113", "note": "Its form leaves a lasting rearrangement of the film.", "r²SCAN": 5.0}, {"member": "cell 7, site 115", "note": "Its form lies over another that a wider search found at its site.", "r²SCAN": 1.0}, {"member": "cell 7, site 115, from a later search", "note": "Its form leaves a lasting rearrangement of the film.", "r²SCAN": 1.0}, {"member": "cell 7, site 124", "note": "Its form leaves a lasting rearrangement of the film.", "r²SCAN": 1.0}, {"member": "cell 7, site 151", "note": "Its form leaves a lasting rearrangement of the film. Its form lies over another that a wider search found at its site.", "r²SCAN": 1.0}, {"member": "cell 8, site 108", "r²SCAN": 1.0}, {"member": "cell 8, site 110", "r²SCAN": 0.0}, {"member": "cell 8, site 123", "note": "Its form lies over another that a wider search found at its site.", "r²SCAN": 1.0}, {"member": "cell 8, site 123, from a later search", "r²SCAN": -1.0}, {"member": "cell 8, site 148", "r²SCAN": 0.0}]}, {"quantity": "the Ga 2p shift of a metal with a share of the trapped electrons at charge 0, with the hole, in eV", "methods_and_checks": ["Plane-wave PAW DFT in VASP 6.6.1, with the potentials In_d, Ga_d_GW, Zn, O and H, at 450 eV, in a periodic amorphous cell of about 72 metal atoms, made self-consistent at the one k-point (¼, ¼, ¼). Each run begins with a rough one in PBEsol, which in a charged cell gives a BRMIX warning, as it starts from neutral atoms. Every run is a single point at a structure that r²SCAN relaxed in our DFT code, in a cell that a learned potential had quenched. A defect's structure is a minimum from a search about one site. It needn't be the lowest there, nor its charge the stable one. The cell has one defect for about 100 O, and a uniform background cancels any charge. Its O are matched to the perfect film's by the least movement, which also names any vacant site, and a distance from the defect is from the nearest of that site and its H. r²SCAN and LAK are meta-GGAs, and HSE06 is a screened hybrid. A shift is a core electron's binding energy, as XPS sees it, less its element's mean in the perfect cell. An initial-state shift has no hole, and is that of the depth of r²SCAN's 1s level, for the metals too. A shift with the hole comes from the cost in total energy of taking an electron from one atom's O 1s, In 3d, Ga 2p or Zn 2p shell and out of the cell, while the valence electrons relax, without spin, and the atoms and the other core electrons are held. That cost less the 1s level's depth is set against its mean over eight O, or two atoms of that metal, drawn at random from the perfect cell, and the difference is added to the initial-state shift. A defect's cell is aligned with the perfect one on the levels of the half of the atoms that lie furthest from the defect. The atoms described are any hydroxyl's O, the nearest metal to any H on metal and, where electrons are trapped, the nearby metal or pair of metals whose spheres gain most s electrons in r²SCAN. Beside an H, those must also match the metals that hold the electrons in our DFT code. If that leaves no O or no metal, the most changed one is added, which is that within 4 Å whose 1s level the defect moves most, up or down. In, Ga and Zn count as bonded to O within 2.65, 2.35 and 2.5 Å, and to H within 2.45, 2.2 and 2.25, and H to O within 1.3. An initial-state shift can have the wrong sign beside a defect: in our first 450 or so defects, r²SCAN's hole added 0.4 to 1.0 eV at a hydroxyl, and took 0.3 to 1.0 eV from a metal with trapped electrons, 0.2 ± 0.1 from a hydride's metal and 0.1 ± 0.2 from an O beside a vacancy. Beside a charged defect that was alone, with no free carriers, the shifts would be roughly 0.2 eV higher for each positive charge and lower for each negative one, which can be 100% of them, and that isn't added. The few drawn atoms leave the zero of the shifts with a hole unsure by about 0.04 eV, or 8% of a shift of 0.5 eV. In five defects' cells, a cutoff of 600 eV or four k-points moved r²SCAN's shifts by at most 0.01 eV, or 2% of their mean size. Between gases, such shifts were within about 5% of those of PySCF with all electrons, though each metal had only two or three gases. No larger cell was tried, and no second code has repeated a film. Against hydroxyls' measured O 1s shifts in eight crystalline hydroxides and oxyhydroxides, r²SCAN's were 14% (0.16 eV) off on average, mostly too small, which passes our bar of 25%. LAK's and HSE06's were 12% off. In amorphous InGaZnO₄, ZnGa₂O₄ and ZnAl₂O₄, seven separations of O 1s from a metal's line, less the same in that metal's own oxide, were 92% (0.23 eV) off in r²SCAN, which misses that bar, though the sources themselves scatter by 0.1 to 0.3 eV. The shifts of metal–metal bonds in GaSe and InSe had the right sign and were 33% too small, but are too few for a test. No shift at a vacancy or a hydride was checked."], "members": [{"member": "cell 1, site 112, Ga 52 (3 O)", "note": "Its form is shallow in r²SCAN, and may ionise in a larger cell.", "r²SCAN": -0.43, "LAK": -0.48, "HSE06": -0.47}, {"member": "cell 1, site 127, Ga 46 (4 O)", "note": "Its form lies over another that a wider search found at its site.", "r²SCAN": 0.01, "LAK": -0.01, "HSE06": 0.02}, {"member": "cell 1, site 127, from a later search, Ga 46 (4 O)", "r²SCAN": 0.14, "HSE06": 0.15}, {"member": "cell 3, site 136, Ga 50 (3 O)", "r²SCAN": -0.26, "LAK": -0.29, "HSE06": -0.27}, {"member": "cell 3, site 71, Ga 48 (3 O)", "r²SCAN": -0.51, "LAK": -0.56, "HSE06": -0.51}, {"member": "cell 4, site 93, Ga 48 (3 O)", "r²SCAN": -0.46, "LAK": -0.52, "HSE06": -0.49}, {"member": "cell 6, site 158, Ga 53 (3 O)", "r²SCAN": -0.37, "LAK": -0.41, "HSE06": -0.38}, {"member": "cell 7, site 113, Ga 48 (3 O)", "note": "Its form leaves a lasting rearrangement of the film.", "r²SCAN": 0.02, "LAK": -0.04, "HSE06": 0.03}, {"member": "cell 7, site 115, Ga 47 (3 O)", "note": "Its form is shallow in r²SCAN, and may ionise in a larger cell.", "r²SCAN": -0.66, "LAK": -0.69, "HSE06": -0.72}, {"member": "cell 8, site 148, Ga 50 (4 O)", "note": "Its form is shallow in r²SCAN, and may ionise in a larger cell.", "r²SCAN": -0.52, "LAK": -0.56, "HSE06": -0.61}]}, {"quantity": "the In 3d shift of a metal with a share of the trapped electrons at charge 0, with the hole, in eV", "methods_and_checks": ["Plane-wave PAW DFT in VASP 6.6.1, with the potentials In_d, Ga_d_GW, Zn, O and H, at 450 eV, in a periodic amorphous cell of about 72 metal atoms, made self-consistent at the one k-point (¼, ¼, ¼). Each run begins with a rough one in PBEsol, which in a charged cell gives a BRMIX warning, as it starts from neutral atoms. Every run is a single point at a structure that r²SCAN relaxed in our DFT code, in a cell that a learned potential had quenched. A defect's structure is a minimum from a search about one site. It needn't be the lowest there, nor its charge the stable one. The cell has one defect for about 100 O, and a uniform background cancels any charge. Its O are matched to the perfect film's by the least movement, which also names any vacant site, and a distance from the defect is from the nearest of that site and its H. r²SCAN and LAK are meta-GGAs, and HSE06 is a screened hybrid. A shift is a core electron's binding energy, as XPS sees it, less its element's mean in the perfect cell. An initial-state shift has no hole, and is that of the depth of r²SCAN's 1s level, for the metals too. A shift with the hole comes from the cost in total energy of taking an electron from one atom's O 1s, In 3d, Ga 2p or Zn 2p shell and out of the cell, while the valence electrons relax, without spin, and the atoms and the other core electrons are held. That cost less the 1s level's depth is set against its mean over eight O, or two atoms of that metal, drawn at random from the perfect cell, and the difference is added to the initial-state shift. A defect's cell is aligned with the perfect one on the levels of the half of the atoms that lie furthest from the defect. The atoms described are any hydroxyl's O, the nearest metal to any H on metal and, where electrons are trapped, the nearby metal or pair of metals whose spheres gain most s electrons in r²SCAN. Beside an H, those must also match the metals that hold the electrons in our DFT code. If that leaves no O or no metal, the most changed one is added, which is that within 4 Å whose 1s level the defect moves most, up or down. In, Ga and Zn count as bonded to O within 2.65, 2.35 and 2.5 Å, and to H within 2.45, 2.2 and 2.25, and H to O within 1.3. An initial-state shift can have the wrong sign beside a defect: in our first 450 or so defects, r²SCAN's hole added 0.4 to 1.0 eV at a hydroxyl, and took 0.3 to 1.0 eV from a metal with trapped electrons, 0.2 ± 0.1 from a hydride's metal and 0.1 ± 0.2 from an O beside a vacancy. Beside a charged defect that was alone, with no free carriers, the shifts would be roughly 0.2 eV higher for each positive charge and lower for each negative one, which can be 100% of them, and that isn't added. The few drawn atoms leave the zero of the shifts with a hole unsure by about 0.04 eV, or 8% of a shift of 0.5 eV. In five defects' cells, a cutoff of 600 eV or four k-points moved r²SCAN's shifts by at most 0.01 eV, or 2% of their mean size. Between gases, such shifts were within about 5% of those of PySCF with all electrons, though each metal had only two or three gases. No larger cell was tried, and no second code has repeated a film. Against hydroxyls' measured O 1s shifts in eight crystalline hydroxides and oxyhydroxides, r²SCAN's were 14% (0.16 eV) off on average, mostly too small, which passes our bar of 25%. LAK's and HSE06's were 12% off. In amorphous InGaZnO₄, ZnGa₂O₄ and ZnAl₂O₄, seven separations of O 1s from a metal's line, less the same in that metal's own oxide, were 92% (0.23 eV) off in r²SCAN, which misses that bar, though the sources themselves scatter by 0.1 to 0.3 eV. The shifts of metal–metal bonds in GaSe and InSe had the right sign and were 33% too small, but are too few for a test. No shift at a vacancy or a hydride was checked."], "members": [{"member": "cell 1, site 112, In 41 (5 O)", "note": "Its form is shallow in r²SCAN, and may ionise in a larger cell.", "r²SCAN": -0.63, "LAK": -0.68, "HSE06": -0.71}, {"r²SCAN": -0.31}, {"r²SCAN": -0.24, "LAK": -0.25, "HSE06": -0.27}, {"member": "cell 1, site 127, In 5 (4 O)", "note": "Its form lies over another that a wider search found at its site.", "r²SCAN": -0.28, "LAK": -0.27}, {"member": "cell 1, site 127, from a later search, In 5 (3 O)", "r²SCAN": -0.04, "LAK": -0.03, "HSE06": -0.05}, {"member": "cell 1, site 95, In 3 (4 O)", "note": "Its form is shallow in r²SCAN, and may ionise in a larger cell. Its form leaves a lasting rearrangement of the film.", "r²SCAN": -0.79, "LAK": -0.82, "HSE06": -0.93}, {"r²SCAN": -0.31, "HSE06": -0.38}, {"LAK": -0.37, "HSE06": -0.43}, {"r²SCAN": -0.53, "LAK": -0.52, "HSE06": -0.62}, {"member": "cell 2, site 160, In 2 (4 O)", "r²SCAN": 0.06, "LAK": 0.07, "HSE06": 0.05}, {"member": "cell 2, site 160, In 31 (4 O)", "r²SCAN": 0.07, "LAK": 0.06, "HSE06": 0.06}, {"member": "cell 2, site 72, In 1 (4 O)", "note": "Its form is shallow in r²SCAN, and may ionise in a larger cell.", "r²SCAN": -0.7, "LAK": -0.7, "HSE06": -0.9}, {"r²SCAN": -0.26, "LAK": -0.27}, {"member": "cell 3, site 136, In 10 (4 O)", "LAK": -0.22, "HSE06": -0.2}, {"member": "cell 3, site 154, In 28 (4 O)", "r²SCAN": -0.04, "LAK": -0.08, "HSE06": -0.08}, {"member": "cell 3, site 154, In 31 (4 O)", "r²SCAN": -0.05, "LAK": -0.09, "HSE06": -0.1}, {"member": "cell 3, site 71, In 30 (4 O)", "r²SCAN": -0.2, "LAK": -0.22, "HSE06": -0.24}, {"member": "cell 4, site 114, In 5 (3 O)", "note": "Its form leaves a lasting rearrangement of the film.", "r²SCAN": -0.19, "LAK": -0.18, "HSE06": -0.22}, {"member": "cell 4, site 144, In 23 (2 O)", "r²SCAN": 0.05, "LAK": 0.07, "HSE06": 0.05}, {"member": "cell 4, site 160, In 24 (5 O)", "note": "Its form is shallow in r²SCAN, and may ionise in a larger cell.", "r²SCAN": -0.42, "LAK": -0.46, "HSE06": -0.51}, {"member": "cell 4, site 93, In 3 (4 O)", "r²SCAN": -0.25, "LAK": -0.27, "HSE06": -0.31}, {"member": "cell 5, site 107, In 24 (5 O)", "note": "Its form is shallow in r²SCAN, and may ionise in a larger cell.", "r²SCAN": -0.46, "LAK": -0.51, "HSE06": -0.58}, {"member": "cell 5, site 107, In 31 (5 O)", "note": "Its form is shallow in r²SCAN, and may ionise in a larger cell.", "r²SCAN": -0.58, "LAK": -0.61, "HSE06": -0.7}, {"r²SCAN": -0.04, "LAK": -0.07, "HSE06": -0.05}, {"r²SCAN": -0.08, "LAK": -0.09, "HSE06": -0.1}, {"member": "cell 5, site 99, In 16 (3 O)", "r²SCAN": -0.06, "LAK": -0.1, "HSE06": -0.06}, {"member": "cell 5, site 99, In 34 (3 O)", "r²SCAN": 0.01, "LAK": -0.03, "HSE06": 0.0}, {"r²SCAN": -0.14, "HSE06": -0.2}, {"member": "cell 6, site 158, In 39 (4 O)", "r²SCAN": -0.17, "LAK": -0.18, "HSE06": -0.21}, {"member": "cell 6, site 84, In 22 (5 O)", "r²SCAN": -0.08, "LAK": -0.08, "HSE06": -0.11}, {"member": "cell 6, site 84, In 36 (4 O)", "r²SCAN": -0.14, "LAK": -0.1, "HSE06": -0.17}, {"member": "cell 7, site 113, In 36 (3 O)", "note": "Its form leaves a lasting rearrangement of the film.", "r²SCAN": 0.19, "LAK": 0.17, "HSE06": 0.17}, {"note": "Its form leaves a lasting rearrangement of the film.", "r²SCAN": -0.07, "LAK": -0.06, "HSE06": -0.11}, {"note": "Its form leaves a lasting rearrangement of the film.", "r²SCAN": -0.4, "LAK": -0.47, "HSE06": -0.45}, {"note": "Its form is shallow in r²SCAN, and may ionise in a larger cell.", "r²SCAN": -0.58, "LAK": -0.6, "HSE06": -0.69}, {"member": "cell 8, site 108, In 22 (4 O)", "note": "Its form is shallow in r²SCAN, and may ionise in a larger cell.", "r²SCAN": -0.44, "LAK": -0.48, "HSE06": -0.56}, {"member": "cell 8, site 123, In 11 (4 O)", "note": "Its form leaves a lasting rearrangement of the film. Its form relaxes to another structure in HSE06.", "r²SCAN": -0.08, "LAK": -0.1}, {"member": "cell 8, site 123, In 25 (4 O)", "note": "Its form leaves a lasting rearrangement of the film. Its form relaxes to another structure in HSE06.", "r²SCAN": -0.18, "LAK": -0.22, "HSE06": -0.21}, {"member": "cell 8, site 148, In 21 (3 O)", "note": "Its form is shallow in r²SCAN, and may ionise in a larger cell.", "r²SCAN": -0.66, "LAK": -0.73, "HSE06": -0.8}]}, {"quantity": "the In 3d shift of the most changed metal within 4 Å at charge +2, with the hole, in eV", "methods_and_checks": ["Plane-wave PAW DFT in VASP 6.6.1, with the potentials In_d, Ga_d_GW, Zn, O and H, at 450 eV, in a periodic amorphous cell of about 72 metal atoms, made self-consistent at the one k-point (¼, ¼, ¼). Each run begins with a rough one in PBEsol, which in a charged cell gives a BRMIX warning, as it starts from neutral atoms. Every run is a single point at a structure that r²SCAN relaxed in our DFT code, in a cell that a learned potential had quenched. A defect's structure is a minimum from a search about one site. It needn't be the lowest there, nor its charge the stable one. The cell has one defect for about 100 O, and a uniform background cancels any charge. Its O are matched to the perfect film's by the least movement, which also names any vacant site, and a distance from the defect is from the nearest of that site and its H. r²SCAN and LAK are meta-GGAs, and HSE06 is a screened hybrid. A shift is a core electron's binding energy, as XPS sees it, less its element's mean in the perfect cell. An initial-state shift has no hole, and is that of the depth of r²SCAN's 1s level, for the metals too. A shift with the hole comes from the cost in total energy of taking an electron from one atom's O 1s, In 3d, Ga 2p or Zn 2p shell and out of the cell, while the valence electrons relax, without spin, and the atoms and the other core electrons are held. That cost less the 1s level's depth is set against its mean over eight O, or two atoms of that metal, drawn at random from the perfect cell, and the difference is added to the initial-state shift. A defect's cell is aligned with the perfect one on the levels of the half of the atoms that lie furthest from the defect. The atoms described are any hydroxyl's O, the nearest metal to any H on metal and, where electrons are trapped, the nearby metal or pair of metals whose spheres gain most s electrons in r²SCAN. Beside an H, those must also match the metals that hold the electrons in our DFT code. If that leaves no O or no metal, the most changed one is added, which is that within 4 Å whose 1s level the defect moves most, up or down. In, Ga and Zn count as bonded to O within 2.65, 2.35 and 2.5 Å, and to H within 2.45, 2.2 and 2.25, and H to O within 1.3. An initial-state shift can have the wrong sign beside a defect: in our first 450 or so defects, r²SCAN's hole added 0.4 to 1.0 eV at a hydroxyl, and took 0.3 to 1.0 eV from a metal with trapped electrons, 0.2 ± 0.1 from a hydride's metal and 0.1 ± 0.2 from an O beside a vacancy. Beside a charged defect that was alone, with no free carriers, the shifts would be roughly 0.2 eV higher for each positive charge and lower for each negative one, which can be 100% of them, and that isn't added. The few drawn atoms leave the zero of the shifts with a hole unsure by about 0.04 eV, or 8% of a shift of 0.5 eV. In five defects' cells, a cutoff of 600 eV or four k-points moved r²SCAN's shifts by at most 0.01 eV, or 2% of their mean size. Between gases, such shifts were within about 5% of those of PySCF with all electrons, though each metal had only two or three gases. No larger cell was tried, and no second code has repeated a film. Against hydroxyls' measured O 1s shifts in eight crystalline hydroxides and oxyhydroxides, r²SCAN's were 14% (0.16 eV) off on average, mostly too small, which passes our bar of 25%. LAK's and HSE06's were 12% off. In amorphous InGaZnO₄, ZnGa₂O₄ and ZnAl₂O₄, seven separations of O 1s from a metal's line, less the same in that metal's own oxide, were 92% (0.23 eV) off in r²SCAN, which misses that bar, though the sources themselves scatter by 0.1 to 0.3 eV. The shifts of metal–metal bonds in GaSe and InSe had the right sign and were 33% too small, but are too few for a test. No shift at a vacancy or a hydride was checked."], "members": [{"member": "cell 1, site 112, In 41 (5 O)", "note": "Its form leaves a lasting rearrangement of the film.", "LAK": 0.18, "HSE06": 0.2}, {"member": "cell 1, site 127, In 5 (5 O)", "LAK": 0.37, "HSE06": 0.4}, {"HSE06": 0.38}, {"member": "cell 2, site 160, In 28 (5 O)", "note": "Its form leaves a lasting rearrangement of the film."}, {"member": "cell 2, site 72, In 32 (4 O)", "r²SCAN": 0.71, "LAK": 0.72, "HSE06": 0.79}, {"member": "cell 3, site 154, In 28 (5 O)", "r²SCAN": 0.79, "LAK": 0.8, "HSE06": 0.88}, {"member": "cell 3, site 71, In 30 (5 O)", "note": "Its form leaves a lasting rearrangement of the film.", "r²SCAN": 0.1, "LAK": 0.08}, {"member": "cell 4, site 114, In 25 (5 O)", "note": "Its form leaves a lasting rearrangement of the film.", "r²SCAN": 0.08, "LAK": 0.04, "HSE06": 0.1}, {"member": "cell 4, site 160, In 10 (4 O)", "note": "Its form relaxes to another structure in HSE06.", "LAK": 0.76, "HSE06": 0.87}, {"member": "cell 4, site 93, In 32 (4 O)", "r²SCAN": 0.42, "LAK": 0.37, "HSE06": 0.49}, {"r²SCAN": 0.8, "LAK": 0.8, "HSE06": 0.88}, {"member": "cell 5, site 126, In 36 (5 O)", "note": "Its form lies over another that a wider search found at its site.", "HSE06": 0.4}, {"member": "cell 5, site 99, In 9 (5 O)", "HSE06": 0.4}, {"note": "Its form lies over another that a wider search found at its site.", "r²SCAN": 0.5, "LAK": 0.5}, {"member": "cell 6, site 158, In 12 (4 O)", "r²SCAN": 0.86, "LAK": 0.84, "HSE06": 0.95}, {"member": "cell 6, site 84, In 15 (5 O)", "r²SCAN": 0.42, "LAK": 0.44, "HSE06": 0.46}, {"member": "cell 7, site 113, In 9 (6 O)", "note": "Its form leaves a lasting rearrangement of the film.", "r²SCAN": 0.87, "LAK": 0.91, "HSE06": 0.91}, {"member": "cell 7, site 115, In 18 (5 O)", "note": "Its form lies over another that a wider search found at its site.", "r²SCAN": 0.21, "LAK": 0.21, "HSE06": 0.23}, {"member": "cell 7, site 115, from a later search, In 18 (5 O)", "note": "Its form leaves a lasting rearrangement of the film.", "LAK": 0.11, "HSE06": 0.14}, {"note": "Its form leaves a lasting rearrangement of the film.", "r²SCAN": 0.94, "LAK": 0.97, "HSE06": 1.04}, {"note": "Its form leaves a lasting rearrangement of the film. Its form lies over another that a wider search found at its site."}, {"member": "cell 8, site 108, In 22 (4 O)", "r²SCAN": 0.8, "LAK": 0.79, "HSE06": 0.89}, {"member": "cell 8, site 123, In 26 (4 O)", "note": "Its form lies over another that a wider search found at its site.", "r²SCAN": 0.65, "LAK": 0.64, "HSE06": 0.72}]}, {"quantity": "the O 1s shift of the most changed O within 4 Å at charge 0, with the hole, in eV", "methods_and_checks": ["Plane-wave PAW DFT in VASP 6.6.1, with the potentials In_d, Ga_d_GW, Zn, O and H, at 450 eV, in a periodic amorphous cell of about 72 metal atoms, made self-consistent at the one k-point (¼, ¼, ¼). Each run begins with a rough one in PBEsol, which in a charged cell gives a BRMIX warning, as it starts from neutral atoms. Every run is a single point at a structure that r²SCAN relaxed in our DFT code, in a cell that a learned potential had quenched. A defect's structure is a minimum from a search about one site. It needn't be the lowest there, nor its charge the stable one. The cell has one defect for about 100 O, and a uniform background cancels any charge. Its O are matched to the perfect film's by the least movement, which also names any vacant site, and a distance from the defect is from the nearest of that site and its H. r²SCAN and LAK are meta-GGAs, and HSE06 is a screened hybrid. A shift is a core electron's binding energy, as XPS sees it, less its element's mean in the perfect cell. An initial-state shift has no hole, and is that of the depth of r²SCAN's 1s level, for the metals too. A shift with the hole comes from the cost in total energy of taking an electron from one atom's O 1s, In 3d, Ga 2p or Zn 2p shell and out of the cell, while the valence electrons relax, without spin, and the atoms and the other core electrons are held. That cost less the 1s level's depth is set against its mean over eight O, or two atoms of that metal, drawn at random from the perfect cell, and the difference is added to the initial-state shift. A defect's cell is aligned with the perfect one on the levels of the half of the atoms that lie furthest from the defect. The atoms described are any hydroxyl's O, the nearest metal to any H on metal and, where electrons are trapped, the nearby metal or pair of metals whose spheres gain most s electrons in r²SCAN. Beside an H, those must also match the metals that hold the electrons in our DFT code. If that leaves no O or no metal, the most changed one is added, which is that within 4 Å whose 1s level the defect moves most, up or down. In, Ga and Zn count as bonded to O within 2.65, 2.35 and 2.5 Å, and to H within 2.45, 2.2 and 2.25, and H to O within 1.3. An initial-state shift can have the wrong sign beside a defect: in our first 450 or so defects, r²SCAN's hole added 0.4 to 1.0 eV at a hydroxyl, and took 0.3 to 1.0 eV from a metal with trapped electrons, 0.2 ± 0.1 from a hydride's metal and 0.1 ± 0.2 from an O beside a vacancy. Beside a charged defect that was alone, with no free carriers, the shifts would be roughly 0.2 eV higher for each positive charge and lower for each negative one, which can be 100% of them, and that isn't added. The few drawn atoms leave the zero of the shifts with a hole unsure by about 0.04 eV, or 8% of a shift of 0.5 eV. In five defects' cells, a cutoff of 600 eV or four k-points moved r²SCAN's shifts by at most 0.01 eV, or 2% of their mean size. Between gases, such shifts were within about 5% of those of PySCF with all electrons, though each metal had only two or three gases. No larger cell was tried, and no second code has repeated a film. Against hydroxyls' measured O 1s shifts in eight crystalline hydroxides and oxyhydroxides, r²SCAN's were 14% (0.16 eV) off on average, mostly too small, which passes our bar of 25%. LAK's and HSE06's were 12% off. In amorphous InGaZnO₄, ZnGa₂O₄ and ZnAl₂O₄, seven separations of O 1s from a metal's line, less the same in that metal's own oxide, were 92% (0.23 eV) off in r²SCAN, which misses that bar, though the sources themselves scatter by 0.1 to 0.3 eV. The shifts of metal–metal bonds in GaSe and InSe had the right sign and were 33% too small, but are too few for a test. No shift at a vacancy or a hydride was checked."], "members": [{"note": "Its form is shallow in r²SCAN, and may ionise in a larger cell.", "r²SCAN": 0.5, "LAK": 0.52, "HSE06": 0.51}, {"r²SCAN": -0.42, "LAK": -0.45, "HSE06": -0.42}, {"member": "cell 1, site 127, O 127 (In2Ga2)", "note": "Its form lies over another that a wider search found at its site.", "r²SCAN": 0.53, "LAK": 0.52, "HSE06": 0.53}, {"member": "cell 1, site 127, from a later search, O 127 (In2Ga2)", "r²SCAN": 0.54, "LAK": 0.53, "HSE06": 0.54}, {"member": "cell 1, site 95, O 142 (InGaZn2)", "note": "Its form is shallow in r²SCAN, and may ionise in a larger cell. Its form leaves a lasting rearrangement of the film.", "r²SCAN": 0.48, "LAK": 0.45, "HSE06": 0.46}, {"r²SCAN": -0.42, "LAK": -0.44, "HSE06": -0.44}, {"r²SCAN": 0.63, "HSE06": 0.61}, {"member": "cell 2, site 160, O 113 (In3)", "r²SCAN": -0.55, "LAK": -0.58, "HSE06": -0.56}, {"member": "cell 2, site 72, O 127 (In3Ga)", "note": "Its form is shallow in r²SCAN, and may ionise in a larger cell.", "r²SCAN": 0.83, "LAK": 0.82}, {"r²SCAN": 0.17, "LAK": 0.09, "HSE06": 0.1}, {"r²SCAN": -0.1, "LAK": -0.08, "HSE06": -0.14}, {"member": "cell 3, site 154, O 163 (In4)", "r²SCAN": 0.17, "HSE06": 0.18}, {"member": "cell 3, site 71, O 143 (In2GaZn)", "r²SCAN": 0.27, "LAK": 0.27, "HSE06": 0.24}, {"member": "cell 4, site 114, O 88 (In3Ga)", "note": "Its form leaves a lasting rearrangement of the film.", "LAK": 0.56, "HSE06": 0.58}, {"member": "cell 4, site 144, O 126 (InGaZn)", "r²SCAN": -0.05, "LAK": -0.07, "HSE06": -0.07}, {"member": "cell 4, site 160, O 113 (In3Ga)", "note": "Its form is shallow in r²SCAN, and may ionise in a larger cell.", "LAK": 0.28, "HSE06": 0.3}, {"r²SCAN": -0.21, "LAK": -0.26, "HSE06": -0.2}, {"member": "cell 5, site 107, O 95 (In3Zn)", "note": "Its form is shallow in r²SCAN, and may ionise in a larger cell.", "r²SCAN": -0.25, "LAK": -0.3}, {"r²SCAN": 0.2, "LAK": 0.19, "HSE06": 0.21}, {"member": "cell 5, site 99, O 139 (InZn2)", "r²SCAN": 0.52, "LAK": 0.52, "HSE06": 0.51}, {"r²SCAN": -0.41, "LAK": -0.45, "HSE06": -0.46}, {"member": "cell 6, site 158, O 161 (In3)", "r²SCAN": 0.01, "LAK": 0.03, "HSE06": 0.02}, {"member": "cell 6, site 84, O 84 (In3Zn)", "r²SCAN": 0.11, "LAK": 0.08, "HSE06": 0.1}, {"member": "cell 7, site 113, O 87 (In3Ga)", "note": "Its form leaves a lasting rearrangement of the film.", "r²SCAN": 0.61, "LAK": 0.61, "HSE06": 0.65}, {"note": "Its form is shallow in r²SCAN, and may ionise in a larger cell.", "r²SCAN": -0.37, "LAK": -0.38, "HSE06": -0.4}, {"note": "Its form leaves a lasting rearrangement of the film.", "r²SCAN": 0.07, "LAK": 0.02, "HSE06": 0.04}, {"note": "Its form is shallow in r²SCAN, and may ionise in a larger cell.", "r²SCAN": -0.09, "HSE06": -0.13}, {"member": "cell 8, site 108, O 134 (In2Zn)", "note": "Its form is shallow in r²SCAN, and may ionise in a larger cell.", "LAK": 0.13}, {"r²SCAN": 0.47, "LAK": 0.47, "HSE06": 0.47}, {"member": "cell 8, site 123, O 83 (In3)", "note": "Its form leaves a lasting rearrangement of the film. Its form relaxes to another structure in HSE06.", "r²SCAN": -0.62, "LAK": -0.63, "HSE06": -0.62}, {"member": "cell 8, site 148, O 153 (In3)", "note": "Its form is shallow in r²SCAN, and may ionise in a larger cell.", "r²SCAN": -0.62, "LAK": -0.63, "HSE06": -0.63}]}, {"quantity": "the O 1s shift of the most changed O within 4 Å at charge +2, with the hole, in eV", "methods_and_checks": ["Plane-wave PAW DFT in VASP 6.6.1, with the potentials In_d, Ga_d_GW, Zn, O and H, at 450 eV, in a periodic amorphous cell of about 72 metal atoms, made self-consistent at the one k-point (¼, ¼, ¼). Each run begins with a rough one in PBEsol, which in a charged cell gives a BRMIX warning, as it starts from neutral atoms. Every run is a single point at a structure that r²SCAN relaxed in our DFT code, in a cell that a learned potential had quenched. A defect's structure is a minimum from a search about one site. It needn't be the lowest there, nor its charge the stable one. The cell has one defect for about 100 O, and a uniform background cancels any charge. Its O are matched to the perfect film's by the least movement, which also names any vacant site, and a distance from the defect is from the nearest of that site and its H. r²SCAN and LAK are meta-GGAs, and HSE06 is a screened hybrid. A shift is a core electron's binding energy, as XPS sees it, less its element's mean in the perfect cell. An initial-state shift has no hole, and is that of the depth of r²SCAN's 1s level, for the metals too. A shift with the hole comes from the cost in total energy of taking an electron from one atom's O 1s, In 3d, Ga 2p or Zn 2p shell and out of the cell, while the valence electrons relax, without spin, and the atoms and the other core electrons are held. That cost less the 1s level's depth is set against its mean over eight O, or two atoms of that metal, drawn at random from the perfect cell, and the difference is added to the initial-state shift. A defect's cell is aligned with the perfect one on the levels of the half of the atoms that lie furthest from the defect. The atoms described are any hydroxyl's O, the nearest metal to any H on metal and, where electrons are trapped, the nearby metal or pair of metals whose spheres gain most s electrons in r²SCAN. Beside an H, those must also match the metals that hold the electrons in our DFT code. If that leaves no O or no metal, the most changed one is added, which is that within 4 Å whose 1s level the defect moves most, up or down. In, Ga and Zn count as bonded to O within 2.65, 2.35 and 2.5 Å, and to H within 2.45, 2.2 and 2.25, and H to O within 1.3. An initial-state shift can have the wrong sign beside a defect: in our first 450 or so defects, r²SCAN's hole added 0.4 to 1.0 eV at a hydroxyl, and took 0.3 to 1.0 eV from a metal with trapped electrons, 0.2 ± 0.1 from a hydride's metal and 0.1 ± 0.2 from an O beside a vacancy. Beside a charged defect that was alone, with no free carriers, the shifts would be roughly 0.2 eV higher for each positive charge and lower for each negative one, which can be 100% of them, and that isn't added. The few drawn atoms leave the zero of the shifts with a hole unsure by about 0.04 eV, or 8% of a shift of 0.5 eV. In five defects' cells, a cutoff of 600 eV or four k-points moved r²SCAN's shifts by at most 0.01 eV, or 2% of their mean size. Between gases, such shifts were within about 5% of those of PySCF with all electrons, though each metal had only two or three gases. No larger cell was tried, and no second code has repeated a film. Against hydroxyls' measured O 1s shifts in eight crystalline hydroxides and oxyhydroxides, r²SCAN's were 14% (0.16 eV) off on average, mostly too small, which passes our bar of 25%. LAK's and HSE06's were 12% off. In amorphous InGaZnO₄, ZnGa₂O₄ and ZnAl₂O₄, seven separations of O 1s from a metal's line, less the same in that metal's own oxide, were 92% (0.23 eV) off in r²SCAN, which misses that bar, though the sources themselves scatter by 0.1 to 0.3 eV. The shifts of metal–metal bonds in GaSe and InSe had the right sign and were 33% too small, but are too few for a test. No shift at a vacancy or a hydride was checked."], "members": [{"member": "cell 1, site 112, O 87 (In2Ga)", "note": "Its form leaves a lasting rearrangement of the film.", "r²SCAN": 0.1, "LAK": 0.14}, {"note": "Its form leaves a lasting rearrangement of the film.", "r²SCAN": 0.53, "LAK": 0.51, "HSE06": 0.53}, {"member": "cell 1, site 127, O 133 (In2Ga2)", "r²SCAN": 0.94, "LAK": 0.97, "HSE06": 0.97}, {"member": "cell 1, site 95, O 89 (In2Zn2)", "note": "Its form leaves a lasting rearrangement of the film.", "LAK": 0.28}, {"r²SCAN": -0.18, "LAK": -0.15, "HSE06": -0.18}, {"r²SCAN": 1.05, "LAK": 1.04, "HSE06": 1.07}, {"member": "cell 2, site 160, O 113 (In3)", "note": "Its form leaves a lasting rearrangement of the film.", "r²SCAN": 0.4, "LAK": 0.44, "HSE06": 0.42}, {"member": "cell 2, site 72, O 100 (In2Ga)", "r²SCAN": 0.8, "LAK": 0.84, "HSE06": 0.83}, {"r²SCAN": 0.43, "LAK": 0.37, "HSE06": 0.39}, {"member": "cell 3, site 136, O 74 (In2GaZn)", "r²SCAN": 0.56, "LAK": 0.59, "HSE06": 0.58}, {"member": "cell 3, site 154, O 120 (In3)", "r²SCAN": 0.21, "LAK": 0.26, "HSE06": 0.25}, {"member": "cell 3, site 71, O 108 (In2GaZn)", "note": "Its form leaves a lasting rearrangement of the film.", "r²SCAN": 0.38, "LAK": 0.4, "HSE06": 0.37}, {"member": "cell 4, site 114, O 71 (InGaZn)", "note": "Its form leaves a lasting rearrangement of the film."}, {"member": "cell 4, site 144, O 139 (Zn4)", "r²SCAN": 0.81, "LAK": 0.76}, {"member": "cell 4, site 160, O 121 (In2Ga)", "note": "Its form relaxes to another structure in HSE06.", "r²SCAN": 0.81, "LAK": 0.84, "HSE06": 0.88}, {"member": "cell 4, site 93, O 132 (In4)", "r²SCAN": 0.22, "LAK": 0.21, "HSE06": 0.27}, {"member": "cell 5, site 107, O 77 (In4)", "r²SCAN": 0.5, "LAK": 0.51, "HSE06": 0.56}, {"r²SCAN": 0.61, "LAK": 0.63, "HSE06": 0.65}, {"member": "cell 5, site 126, O 126 (In3Ga)", "note": "Its form lies over another that a wider search found at its site.", "LAK": 0.82, "HSE06": 0.82}, {"member": "cell 5, site 99, O 122 (In3)", "r²SCAN": 0.25, "LAK": 0.27, "HSE06": 0.29}, {"note": "Its form lies over another that a wider search found at its site.", "HSE06": 0.8}, {"r²SCAN": 1.48, "LAK": 1.49, "HSE06": 1.56}, {"member": "cell 6, site 71, O 72 (InGaZn)"}, {"member": "cell 6, site 84, O 115 (In2GaZn)", "r²SCAN": 0.43, "LAK": 0.47, "HSE06": 0.44}, {"member": "cell 7, site 113, O 135 (In3Ga)", "note": "Its form leaves a lasting rearrangement of the film.", "r²SCAN": 0.68, "LAK": 0.71, "HSE06": 0.72}, {"member": "cell 7, site 115, O 122 (InGa2)", "note": "Its form lies over another that a wider search found at its site.", "r²SCAN": 0.61, "LAK": 0.63, "HSE06": 0.65}, {"member": "cell 7, site 115, from a later search, O 122 (InGa2)", "note": "Its form leaves a lasting rearrangement of the film.", "r²SCAN": 0.65, "LAK": 0.66, "HSE06": 0.69}, {"note": "Its form leaves a lasting rearrangement of the film.", "r²SCAN": 0.55, "HSE06": 0.61}, {"note": "Its form leaves a lasting rearrangement of the film. Its form lies over another that a wider search found at its site."}, {"member": "cell 8, site 108, O 72 (In4)", "r²SCAN": 0.82, "LAK": 0.86, "HSE06": 0.9}, {"r²SCAN": 0.52, "LAK": 0.54, "HSE06": 0.55}, {"member": "cell 8, site 123, O 130 (InGaZn)", "note": "Its form lies over another that a wider search found at its site.", "r²SCAN": 0.73, "LAK": 0.75}, {"member": "cell 8, site 123, from a later search, O 166 (InGaZn)", "r²SCAN": 0.28, "LAK": 0.31, "HSE06": 0.29}, {"member": "cell 8, site 148, O 166 (InGaZn)", "r²SCAN": -0.11, "LAK": -0.09, "HSE06": -0.13}]}, {"quantity": "the Zn 2p shift of the most changed metal within 4 Å at charge +2, with the hole, in eV", "methods_and_checks": ["Plane-wave PAW DFT in VASP 6.6.1, with the potentials In_d, Ga_d_GW, Zn, O and H, at 450 eV, in a periodic amorphous cell of about 72 metal atoms, made self-consistent at the one k-point (¼, ¼, ¼). Each run begins with a rough one in PBEsol, which in a charged cell gives a BRMIX warning, as it starts from neutral atoms. Every run is a single point at a structure that r²SCAN relaxed in our DFT code, in a cell that a learned potential had quenched. A defect's structure is a minimum from a search about one site. It needn't be the lowest there, nor its charge the stable one. The cell has one defect for about 100 O, and a uniform background cancels any charge. Its O are matched to the perfect film's by the least movement, which also names any vacant site, and a distance from the defect is from the nearest of that site and its H. r²SCAN and LAK are meta-GGAs, and HSE06 is a screened hybrid. A shift is a core electron's binding energy, as XPS sees it, less its element's mean in the perfect cell. An initial-state shift has no hole, and is that of the depth of r²SCAN's 1s level, for the metals too. A shift with the hole comes from the cost in total energy of taking an electron from one atom's O 1s, In 3d, Ga 2p or Zn 2p shell and out of the cell, while the valence electrons relax, without spin, and the atoms and the other core electrons are held. That cost less the 1s level's depth is set against its mean over eight O, or two atoms of that metal, drawn at random from the perfect cell, and the difference is added to the initial-state shift. A defect's cell is aligned with the perfect one on the levels of the half of the atoms that lie furthest from the defect. The atoms described are any hydroxyl's O, the nearest metal to any H on metal and, where electrons are trapped, the nearby metal or pair of metals whose spheres gain most s electrons in r²SCAN. Beside an H, those must also match the metals that hold the electrons in our DFT code. If that leaves no O or no metal, the most changed one is added, which is that within 4 Å whose 1s level the defect moves most, up or down. In, Ga and Zn count as bonded to O within 2.65, 2.35 and 2.5 Å, and to H within 2.45, 2.2 and 2.25, and H to O within 1.3. An initial-state shift can have the wrong sign beside a defect: in our first 450 or so defects, r²SCAN's hole added 0.4 to 1.0 eV at a hydroxyl, and took 0.3 to 1.0 eV from a metal with trapped electrons, 0.2 ± 0.1 from a hydride's metal and 0.1 ± 0.2 from an O beside a vacancy. Beside a charged defect that was alone, with no free carriers, the shifts would be roughly 0.2 eV higher for each positive charge and lower for each negative one, which can be 100% of them, and that isn't added. The few drawn atoms leave the zero of the shifts with a hole unsure by about 0.04 eV, or 8% of a shift of 0.5 eV. In five defects' cells, a cutoff of 600 eV or four k-points moved r²SCAN's shifts by at most 0.01 eV, or 2% of their mean size. Between gases, such shifts were within about 5% of those of PySCF with all electrons, though each metal had only two or three gases. No larger cell was tried, and no second code has repeated a film. Against hydroxyls' measured O 1s shifts in eight crystalline hydroxides and oxyhydroxides, r²SCAN's were 14% (0.16 eV) off on average, mostly too small, which passes our bar of 25%. LAK's and HSE06's were 12% off. In amorphous InGaZnO₄, ZnGa₂O₄ and ZnAl₂O₄, seven separations of O 1s from a metal's line, less the same in that metal's own oxide, were 92% (0.23 eV) off in r²SCAN, which misses that bar, though the sources themselves scatter by 0.1 to 0.3 eV. The shifts of metal–metal bonds in GaSe and InSe had the right sign and were 33% too small, but are too few for a test. No shift at a vacancy or a hydride was checked."], "members": [{"note": "Its form leaves a lasting rearrangement of the film.", "r²SCAN": 0.74, "LAK": 0.79, "HSE06": 0.8}, {"member": "cell 1, site 95, Zn 64 (4 O)", "note": "Its form leaves a lasting rearrangement of the film.", "r²SCAN": 0.41, "LAK": 0.44, "HSE06": 0.43}, {"r²SCAN": 0.54, "HSE06": 0.55}, {"r²SCAN": 0.5, "LAK": 0.53, "HSE06": 0.53}, {"member": "cell 4, site 144, Zn 57 (3 O)", "r²SCAN": 0.99, "LAK": 0.97, "HSE06": 1.05}, {"member": "cell 5, site 107, Zn 59 (3 O)", "r²SCAN": 0.7, "LAK": 0.71, "HSE06": 0.76}, {"r²SCAN": 0.89, "LAK": 0.89, "HSE06": 0.89}, {"member": "cell 8, site 123, from a later search, Zn 61 (4 O)", "r²SCAN": 0.15, "LAK": 0.14, "HSE06": 0.13}]}, {"quantity": "the Ga 2p shift of the most changed metal within 4 Å at charge +2, with the hole, in eV", "methods_and_checks": ["Plane-wave PAW DFT in VASP 6.6.1, with the potentials In_d, Ga_d_GW, Zn, O and H, at 450 eV, in a periodic amorphous cell of about 72 metal atoms, made self-consistent at the one k-point (¼, ¼, ¼). Each run begins with a rough one in PBEsol, which in a charged cell gives a BRMIX warning, as it starts from neutral atoms. Every run is a single point at a structure that r²SCAN relaxed in our DFT code, in a cell that a learned potential had quenched. A defect's structure is a minimum from a search about one site. It needn't be the lowest there, nor its charge the stable one. The cell has one defect for about 100 O, and a uniform background cancels any charge. Its O are matched to the perfect film's by the least movement, which also names any vacant site, and a distance from the defect is from the nearest of that site and its H. r²SCAN and LAK are meta-GGAs, and HSE06 is a screened hybrid. A shift is a core electron's binding energy, as XPS sees it, less its element's mean in the perfect cell. An initial-state shift has no hole, and is that of the depth of r²SCAN's 1s level, for the metals too. A shift with the hole comes from the cost in total energy of taking an electron from one atom's O 1s, In 3d, Ga 2p or Zn 2p shell and out of the cell, while the valence electrons relax, without spin, and the atoms and the other core electrons are held. That cost less the 1s level's depth is set against its mean over eight O, or two atoms of that metal, drawn at random from the perfect cell, and the difference is added to the initial-state shift. A defect's cell is aligned with the perfect one on the levels of the half of the atoms that lie furthest from the defect. The atoms described are any hydroxyl's O, the nearest metal to any H on metal and, where electrons are trapped, the nearby metal or pair of metals whose spheres gain most s electrons in r²SCAN. Beside an H, those must also match the metals that hold the electrons in our DFT code. If that leaves no O or no metal, the most changed one is added, which is that within 4 Å whose 1s level the defect moves most, up or down. In, Ga and Zn count as bonded to O within 2.65, 2.35 and 2.5 Å, and to H within 2.45, 2.2 and 2.25, and H to O within 1.3. An initial-state shift can have the wrong sign beside a defect: in our first 450 or so defects, r²SCAN's hole added 0.4 to 1.0 eV at a hydroxyl, and took 0.3 to 1.0 eV from a metal with trapped electrons, 0.2 ± 0.1 from a hydride's metal and 0.1 ± 0.2 from an O beside a vacancy. Beside a charged defect that was alone, with no free carriers, the shifts would be roughly 0.2 eV higher for each positive charge and lower for each negative one, which can be 100% of them, and that isn't added. The few drawn atoms leave the zero of the shifts with a hole unsure by about 0.04 eV, or 8% of a shift of 0.5 eV. In five defects' cells, a cutoff of 600 eV or four k-points moved r²SCAN's shifts by at most 0.01 eV, or 2% of their mean size. Between gases, such shifts were within about 5% of those of PySCF with all electrons, though each metal had only two or three gases. No larger cell was tried, and no second code has repeated a film. Against hydroxyls' measured O 1s shifts in eight crystalline hydroxides and oxyhydroxides, r²SCAN's were 14% (0.16 eV) off on average, mostly too small, which passes our bar of 25%. LAK's and HSE06's were 12% off. In amorphous InGaZnO₄, ZnGa₂O₄ and ZnAl₂O₄, seven separations of O 1s from a metal's line, less the same in that metal's own oxide, were 92% (0.23 eV) off in r²SCAN, which misses that bar, though the sources themselves scatter by 0.1 to 0.3 eV. The shifts of metal–metal bonds in GaSe and InSe had the right sign and were 33% too small, but are too few for a test. No shift at a vacancy or a hydride was checked."], "members": [{"member": "cell 3, site 136, Ga 50 (4 O)", "HSE06": 0.37}, {"member": "cell 6, site 71, Ga 42 (4 O)", "r²SCAN": 0.21, "LAK": 0.23, "HSE06": 0.22}, {"member": "cell 8, site 148, Ga 55 (5 O)", "r²SCAN": 0.09, "LAK": 0.14, "HSE06": 0.1}]}, {"quantity": "the Zn 2p shift of a metal with a share of the trapped electrons at charge 0, with the hole, in eV", "methods_and_checks": ["Plane-wave PAW DFT in VASP 6.6.1, with the potentials In_d, Ga_d_GW, Zn, O and H, at 450 eV, in a periodic amorphous cell of about 72 metal atoms, made self-consistent at the one k-point (¼, ¼, ¼). Each run begins with a rough one in PBEsol, which in a charged cell gives a BRMIX warning, as it starts from neutral atoms. Every run is a single point at a structure that r²SCAN relaxed in our DFT code, in a cell that a learned potential had quenched. A defect's structure is a minimum from a search about one site. It needn't be the lowest there, nor its charge the stable one. The cell has one defect for about 100 O, and a uniform background cancels any charge. Its O are matched to the perfect film's by the least movement, which also names any vacant site, and a distance from the defect is from the nearest of that site and its H. r²SCAN and LAK are meta-GGAs, and HSE06 is a screened hybrid. A shift is a core electron's binding energy, as XPS sees it, less its element's mean in the perfect cell. An initial-state shift has no hole, and is that of the depth of r²SCAN's 1s level, for the metals too. A shift with the hole comes from the cost in total energy of taking an electron from one atom's O 1s, In 3d, Ga 2p or Zn 2p shell and out of the cell, while the valence electrons relax, without spin, and the atoms and the other core electrons are held. That cost less the 1s level's depth is set against its mean over eight O, or two atoms of that metal, drawn at random from the perfect cell, and the difference is added to the initial-state shift. A defect's cell is aligned with the perfect one on the levels of the half of the atoms that lie furthest from the defect. The atoms described are any hydroxyl's O, the nearest metal to any H on metal and, where electrons are trapped, the nearby metal or pair of metals whose spheres gain most s electrons in r²SCAN. Beside an H, those must also match the metals that hold the electrons in our DFT code. If that leaves no O or no metal, the most changed one is added, which is that within 4 Å whose 1s level the defect moves most, up or down. In, Ga and Zn count as bonded to O within 2.65, 2.35 and 2.5 Å, and to H within 2.45, 2.2 and 2.25, and H to O within 1.3. An initial-state shift can have the wrong sign beside a defect: in our first 450 or so defects, r²SCAN's hole added 0.4 to 1.0 eV at a hydroxyl, and took 0.3 to 1.0 eV from a metal with trapped electrons, 0.2 ± 0.1 from a hydride's metal and 0.1 ± 0.2 from an O beside a vacancy. Beside a charged defect that was alone, with no free carriers, the shifts would be roughly 0.2 eV higher for each positive charge and lower for each negative one, which can be 100% of them, and that isn't added. The few drawn atoms leave the zero of the shifts with a hole unsure by about 0.04 eV, or 8% of a shift of 0.5 eV. In five defects' cells, a cutoff of 600 eV or four k-points moved r²SCAN's shifts by at most 0.01 eV, or 2% of their mean size. Between gases, such shifts were within about 5% of those of PySCF with all electrons, though each metal had only two or three gases. No larger cell was tried, and no second code has repeated a film. Against hydroxyls' measured O 1s shifts in eight crystalline hydroxides and oxyhydroxides, r²SCAN's were 14% (0.16 eV) off on average, mostly too small, which passes our bar of 25%. LAK's and HSE06's were 12% off. In amorphous InGaZnO₄, ZnGa₂O₄ and ZnAl₂O₄, seven separations of O 1s from a metal's line, less the same in that metal's own oxide, were 92% (0.23 eV) off in r²SCAN, which misses that bar, though the sources themselves scatter by 0.1 to 0.3 eV. The shifts of metal–metal bonds in GaSe and InSe had the right sign and were 33% too small, but are too few for a test. No shift at a vacancy or a hydride was checked."], "members": [{"member": "cell 8, site 108, Zn 65 (3 O)", "note": "Its form is shallow in r²SCAN, and may ionise in a larger cell.", "r²SCAN": 0.01, "LAK": -0.07, "HSE06": -0.09}, {"r²SCAN": 0.41, "LAK": 0.41}]}]}